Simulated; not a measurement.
{"formula": "VCrB", "space_group": "Cmcm", "property": "relaxed structure and formation energy", "method": {"name": "r²SCAN", "program": "dft", "known_error": "On magnetic metals in our tests, it missed measured formation enthalpies by 0.08 eV per atom and volumes by 2% on average. Its competing phases and elements may have used any of our builds. Put on one zero, their energies agreed within 0.13 meV per atom in nine of ten, but about one magnetic run in fifty ended in another state."}, "notes": ["A learned potential took the relaxation's first steps, and DFT finished it. No distortion of lower symmetry was looked for, except any that an order of spins or orbitals brings, so the crystal may be unstable against one.", "The hull is built from a list of measured and predicted phases of these elements, in the same method. Most of those were relaxed by a learned potential and then loosely by DFT, which in a few left the potential's cell as it was.", "In our tests the cohesive energies of 22 transition metals missed by 0.4 eV per atom on average, and a compound carries its elements' errors in proportion.", "The states at the Fermi level are averaged over about 0.1 eV.", "The formation energy is relative to bcc V, antiferromagnetic bcc Cr and α-rhombohedral B.", "Our list of phases has no other structure of this formula, so none was compared.", "r²SCAN puts the magnetic metals Cr, Fe and Co too low in energy beside many of their compounds, so one that has been made can seem unstable, most of all where that element is among its competing phases. In our tests, the formation energies of CoSb, Co₂P, Zr₂Co, HfCo₂, FeGe, FeSi and Cr₃Si lay about 0.1 to 0.2 eV per atom above measured ones, but those of Pt's alloys with Cr or Fe (CrPt₃, FePt, FePt₃ and Fe₃Pt) lay about as far below.", "r²SCAN can give a metal moments that are too large, or that the real one lacks, and can choose the wrong order."], "values": {"formation_energy_eV_per_atom": -0.53, "energy_above_hull_meV_per_atom": 81, "cohesive_energy_eV_per_atom": 5.31, "band_gap_eV": 0.0, "states_at_fermi_level_per_eV_per_atom": 0.16, "unenhanced_sommerfeld_coefficient_mJ_per_K2_per_mol_of_atoms": 0.38, "density_g_per_cm3": 6.17, "volume_Å3_per_atom": 10.2, "magnetic_order": "antiferromagnetic", "kind_of_order_is_decided_in_this_method": true, "net_moment_μB_per_formula_unit": 0.0, "dimensions_of_bonding": 3, "is_polar": false, "nearest_neighbours_Å": {"B–B": 1.77, "V–B": 2.22, "Cr–B": 2.29}, "neighbours": {"V": "6 B (4 at 2.22 and 2 at 2.24 Å), 5 Cr (4 at 2.63 and 1 at 2.95 Å) and 6 V (2 at 2.81, 2 at 2.96 and 2 at 2.99 Å)", "Cr": "1 B at 2.29 Å, 8 Cr (4 at 2.51, 2 at 2.96 and 2 at 2.99 Å) and 5 V (4 at 2.63 and 1 at 2.95 Å)", "B": "2 B at 1.77 Å (114° apart), 6 V (4 at 2.22 and 2 at 2.24 Å) and 1 Cr at 2.29 Å"}, "lowest_mixture_of_other_formulas": [{"formula": "VB", "space_group": "Cmcm", "share_of_atoms": 0.667, "formation_energy_eV_per_atom": -0.917, "structure_is_from": "the Materials Project"}, {"formula": "Cr", "share_of_atoms": 0.333}], "energy_above_that_mixture_meV_per_atom": 81}, "structure": {"cell": {"a": 2.988, "b": 13.842, "c": 2.959}, "sites": [["V", "4c", 0, 0.0862, 0.25], ["Cr", "4c", 0, 0.2994, 0.25], ["B", "4c", 0, 0.4652, 0.25]], "relaxed_in": "r²SCAN", "before_relaxation": {"source": "a calculated one from the Alexandria database", "space_group": "Cmcm", "cell": {"a": 2.978, "b": 13.645, "c": 2.937}, "sites": [["V", "4c", 0, 0.0892, 0.25], ["Cr", "4c", 0, 0.2979, 0.25], ["B", "4c", 0, 0.4639, 0.25]]}}, "notes_on_the_results": {"notes": ["The relaxed crystal is itself among the listed phases, one from Alexandria.", "Its electrons could fill whole bands, but these overlap the next by at least 0.70 eV."]}, "run_times": {"relaxation_and_ground_state": ["The learned potential PET-OMat, first guess at the structure, which DFT may not use (6 atoms): 8 s on 4 vCPUs (AMD EPYC).", "r²SCAN single point, 2 runs (6 atoms): 13 s (144 k-points, spin-polarised) and 16 s (1,512 k-points) on 4 vCPUs (Intel Xeon).", "r²SCAN relaxation (6 atoms, 640 k-points, 7 steps): 5 s on 16 vCPUs (AMD EPYC).", "r²SCAN single point, 16 runs (6 atoms): from 9 s (720 k-points, light settings) to 54 s (1,512 k-points, spin-polarised) on 4 vCPUs (Intel Xeon), summing to 5.5 min.", "r²SCAN single point, 16 runs (12 atoms, spin-polarised): from 7 s to 47 s (both of those: 360 k-points, light settings) on 16 vCPUs (Intel Xeon), summing to 5.0 min.", "r²SCAN relaxation, 3 runs (spin-polarised): from 15 s (6 atoms, 540 k-points, 8 steps) to 37 s (6 atoms, 640 k-points, 8 steps) on 16 vCPUs (Intel Xeon), summing to 72 s.", "r²SCAN relaxation (6 atoms, 640 k-points, 8 steps): 26 s on 4 vCPUs (Intel Xeon).", "r²SCAN single point with band energies (6 atoms, 1,512 k-points, bands at 546 k-points, spin-polarised): 25 s on 16 vCPUs (Intel Xeon).", "Together these used 2.2 vCPU-hours."]}}